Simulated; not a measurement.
{"formula": "Mg14NiVO16", "space_group": "P4/mmm", "property": "effective masses", "method": {"name": "r²SCAN+U without spin–orbit coupling or phonons, as the bare bands' conductivity masses, averaged over each edge's carriers at 300 K", "program": "The DFT code and BoltzTraP2 26.3.1"}, "notes": ["A carrier's mass is the harmonic mean over directions.", "The distance to the next band is the least at one k-point, among the states within 0.1 eV of the edge.", "The moments are held in their order, which a real crystal may have lost at 300 K. Another order, even of nearly the same energy, can halve or double a heavy mass.", "Values are capped at 50 mₑ. A heavier mass is only rough, and the interpolation's noise can make it far too light.", "The calculated cell is nearly 32 copies of a smaller one. That folds the bands, so the next band can be the same one, brought from another wavevector.", "These masses can depend strongly on the U, and with the same U two codes differed by a quarter in one of our tests. Real carriers in such a crystal may hop as small polarons, which are left out.", "The remaining notes are on the crystal's structure and ground state.", "In our tests on oxides, the gap in r²SCAN with a U missed measured ones by 0.5 eV on average, and was about as often too wide as too narrow.", "r²SCAN+U can choose the wrong magnetic order, or give one to a crystal that really has none."], "caution": "Some of these results are doubtful; see the notes after them.", "structure": {"cell": {"a": 8.422, "c": 4.214}, "sites": [["Mg", "2e", 0, 0.5, 0.5], ["Mg", "4k", 0.2489, 0.2489, 0.5], ["Mg", "4l", 0.2489, 0, 0], ["Mg", "4n", 0.2489, 0.5, 0], ["Ni", "1b", 0, 0, 0.5], ["V", "1d", 0.5, 0.5, 0.5], ["O", "1a", 0, 0, 0], ["O", "1c", 0.5, 0.5, 0], ["O", "2f", 0, 0.5, 0], ["O", "4j", 0.2499, 0.2499, 0], ["O", "4m", 0.2503, 0, 0.5], ["O", "4o", 0.245, 0.5, 0.5]], "relaxed_in": "r²SCAN+U (U = 2.4 eV on Ni and 1 eV on V)", "starting_structure": "a calculated one from the Materials Project"}, "values": {"electron_mass_mₑ": "over 50", "electron_masses_by_direction_mₑ": {"in the ab plane": "over 50", "along c": 45}, "electron_density_of_states_mass_mₑ": 14, "effective_density_of_conduction_states_at_300_K_per_cm3": 1.2e+21, "distance_to_the_next_conduction_band_of_its_spin_eV": 0.03, "hole_mass_mₑ": "over 50", "hole_masses_by_direction_mₑ": {"in the ab plane": "over 50", "along c": 29}, "hole_density_of_states_mass_mₑ": 27, "effective_density_of_valence_states_at_300_K_per_cm3": 3.6e+21, "distance_to_the_next_valence_band_of_its_spin_eV": 0.0}, "ground_state": {"method": "r²SCAN+U", "program": "dft", "energy_above_hull_meV_per_atom": 32, "magnetic_order": "antiferromagnetic"}, "notes_on_the_results": {"notes": ["Electrons: 130 mₑ in the ab plane and 45.2 along c, with a harmonic mean of 81. Their density-of-states mass, with all bands and valleys, is 13.5 mₑ. At the edge's own wavevector, the next band of its spin lies 0.07 eV higher. Among the states within 0.1 eV of the edge, that vertical distance falls to about 0.03 eV.", "Holes: 290 mₑ in the ab plane and 29.0 along c, with a harmonic mean of 72. Their density-of-states mass, with all bands and valleys, is 27.2 mₑ. Two bands of one spin meet at the edge, to within 5 meV.", "The gap of these bands, 1.67 eV, is well under HSE06's, 2.82, but HSE06 can overstate the gaps of such compounds, so either may be the nearer.", "The remaining notes are on the crystal's structure and ground state.", "The lowest calculated mixture of competing phases rests on the fitted energy of Ni, with which that metal's compounds are usually off by 0.1 eV for each of its atoms, and seldom by over 0.3. Alloys and other metal-rich compounds of Ni are left out in r²SCAN+U, and one of them might lower the mixture."], "on_the_method": {"known_error": "We have no test on magnets or on bands as narrow as its electrons' and holes', whose masses depend strongly on the functional and the U, and whose real carriers often hop as small polarons."}}, "run_times": {"this_property": ["r²SCAN+U single point with band energies, 4 runs (64 atoms, 5×5×5 k-mesh, spin-polarised): from 36 s (bands at 18 k-points) to 7.5 min (bands at 320 k-points) on 16 vCPUs (AMD EPYC), summing to 16 min.", "BoltzTraP2, band interpolation and Boltzmann transport (64 atoms, 10 bands, 18 irreducible k-points): 3 s on 4 vCPUs (Intel Xeon).", "Together these used 4.3 vCPU-hours."]}}